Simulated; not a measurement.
{"material": "amorphous B₄₅N₂₉H₂₆ at 2.031 g/cm³", "family": "covalent amorphous films", "design": {"base": "B", "second": "H", "second_percent": 26, "third": "N", "third_percent": 29, "fourth": null, "fourth_percent": 0, "packing": 73}, "nominal_atomic_percent": {"B": 45.0, "H": 26.0, "N": 29.0}, "method": "One cell of this glass, which learned potentials quenched from the melt and DFT then relaxed. One cell's values scatter about the glass's. Springs hindered gas molecules from forming while it was hot, and where there is Si they also hinder any O from bonding to C or H. The density is an input. So fast a quench leaves far more dangling bonds than a real film has, and the composition may really crystallise or unmix. VASP then calculated the cells in r²SCAN+rVV10 at one k-point, without spin. A cell counts as relaxed if no force is over 0.15 eV/Å. A learned potential proposes how the ions follow a strain or a field, and directions in which it slides are pinned. That can leave one cell's modulus a fifth too high. The moduli are Voigt's averages, an upper bound. Neighbours are counted within 0.4 Å of the sum of their covalent radii but not across four-membered rings, and their means are over the atoms other than hydrogen. The mean bond length averages each kind of bond's median, and leaves out bonds to hydrogen. The formation energy is from the elements' crystals and molecules, whose runs had their own cutoff and k-meshes, with no correction. The electrons' responses are plain r²SCAN's. The spectrum is of independent electrons on a finer mesh, with the empty bands raised by HSE06's shift. The index is at 633 nm, from ε∞ in a finite field, with that spectrum's dispersion. A defect's absorption can pull a cell's index below √ε∞.", "check_against_measurements": {"summary": "Against measurements on deposited films, at their measured densities, this method's mean error, and its root-mean-square error in a change, were: Young's modulus 15% high and 31% (9 cases, and 4 with no value); index 31% high and 76% (10 cases, and 7 with no value); dielectric constant κ 4% low and 23% (13 cases, and 1 with no value). Over amorphous materials of all sorts, they were 1% high and 2% for 50 bond lengths, and 1% high and 13% for 53 coordination numbers. The index did no better than predicting no change. No formation energy or thermal conductivity was compared.", "properties": {"Young's modulus": {"bar": "missed, with an error in a change of 31%, against a bar of 22% and 143% for predicting no change", "least_change_taken_as_resolved": "37%"}, "dielectric constant κ": {"bar": "missed, with an error in a change of 23%, against a bar of 15% and 40% for predicting no change", "least_change_taken_as_resolved": "27%"}, "mean bond length": {"bar": "missed, with an error in a change of 2.7% among films, against a bar of 2% and 22% for predicting no change", "least_change_taken_as_resolved": "4%"}, "mean coordination number": {"bar": "missed, with an error in a change of 13% (15% among films), against a bar of 10% and 69% for predicting no change", "least_change_taken_as_resolved": "17%"}}, "failed": {"refractive index": "an error in a change of 76%, against a bar of 3.5% and 18% for predicting no change"}}, "atoms_in_the_cell": {"B": 54, "H": 31, "N": 35}, "density_g_per_cm3": 2.031, "youngs_modulus_gpa": 156.192, "mean_coordination": 3.584, "mean_bond_length_angstrom": 1.543, "formation_energy_ev_per_atom": -0.506, "pressure_gpa": 4.924, "static_dielectric_constant": 6.438, "refractive_index": 2.212, "bulk_modulus_gpa": 119.224, "shear_modulus_gpa": 60.934, "electronic_dielectric_constant": 4.405, "hse06_gap_between_levels_at_gamma_ev": 1.908, "failures": [], "structure_from_the_learned_potential": {"cubic_cell_side_angstrom": 9.668, "positions_angstrom": {"B": [[7.571, 7.439, 3.527], [6.803, 1.918, 7.73], [8.721, 3.06, 5.389], [1.101, 4.701, 0.78], [3.079, 7.039, 7.562], [7.887, 2.535, 3.142], [2.438, 5.145, 9.561], [3.224, 2.279, 5.666], [7.587, 5.13, 9.413], [2.92, 0.768, 6.641], [3.303, 0.439, 4.953], [4.28, 7.89, 2.241], [8.985, 2.392, 1.336], [5.327, 0.04, 4.59], [8.318, 0.17, 2.377], [0.771, 6.013, 3.731], [8.418, 1.028, 9.256], [5.022, 3.74, 1.696], [2.364, 9.317, 2.694], [6.786, 4.431, 6.996], [3.208, 0.837, 9.17], [2.828, 6.793, 9.245], [9.352, 4.882, 9.201], [2.251, 4.373, 4.744], [7.93, 6.494, 6.433], [8.684, 0.699, 4.751], [4.464, 6.88, 8.523], [9.644, 5.953, 0.9], [2.311, 5.624, 7.952], [0.324, 5.137, 2.311], [0.768, 4.92, 7.683], [4.069, 5.553, 0.157], [4.031, 5.667, 7.224], [5.812, 6.066, 1.444], [0.658, 3.431, 1.902], [9.527, 7.83, 5.224], [4.251, 0.242, 0.945], [0.136, 8.181, 2.799], [8.175, 5.563, 2.092], [9.508, 0.587, 6.581], [4.379, 3.557, 4.054], [5.155, 5.29, 8.497], [7.567, 4.933, 4.484], [5.715, 2.315, 5.804], [6.382, 0.514, 6.9], [3.751, 5.565, 2.895], [6.763, 2.545, 0.617], [0.583, 5.631, 6.164], [3.611, 4.429, 8.486], [8.042, 7.784, 8.456], [0.963, 0.665, 8.316], [0.075, 3.507, 8.291], [0.17, 3.342, 0.256], [6.179, 8.377, 0.653]], "H": [[4.374, 5.503, 6.099], [0.071, 7.099, 0.656], [6.309, 7.219, 7.453], [4.266, 0.76, 4.248], [2.982, 7.257, 3.817], [4.654, 0.224, 7.798], [5.19, 7.802, 8.629], [0.128, 0.342, 1.024], [5.082, 3.236, 9.314], [1.507, 1.507, 0.531], [1.499, 8.985, 6.926], [1.345, 8.515, 1.09], [6.129, 9.098, 7.266], [5.983, 0.563, 9.487], [1.524, 2.768, 2.411], [1.207, 2.834, 5.711], [9.176, 3.923, 6.022], [2.778, 7.867, 6.779], [6.901, 7.914, 4.373], [9.217, 7.701, 8.416], [2.274, 7.644, 0.188], [1.323, 0.05, 4.439], [5.737, 0.168, 3.471], [5.088, 8.576, 4.893], [3.546, 3.249, 8.336], [3.437, 9.333, 5.951], [5.61, 2.246, 3.013], [3.857, 1.425, 0.574], [8.944, 2.947, 7.666], [1.207, 3.633, 7.699], [8.133, 7.988, 0.75]], "N": [[2.132, 3.121, 5.433], [5.526, 7.469, 1.597], [6.618, 4.925, 8.386], [9.239, 0.583, 8.162], [7.452, 8.154, 0.02], [1.256, 5.362, 4.923], [7.3, 7.347, 7.334], [7.694, 5.987, 3.449], [7.938, 3.501, 4.229], [9.058, 1.722, 5.673], [7.137, 5.53, 1.098], [8.174, 1.093, 3.443], [0.479, 7.422, 3.966], [5.981, 0.906, 5.613], [9.122, 9.197, 5.479], [7.299, 1.9, 9.096], [3.747, 0.667, 7.892], [7.604, 2.743, 1.74], [4.496, 2.87, 5.293], [3.592, 6.943, 3.073], [1.19, 8.835, 2.04], [5.551, 9.634, 0.507], [8.893, 0.825, 1.07], [5.172, 3.154, 2.959], [3.366, 4.55, 3.833], [1.831, 1.018, 9.376], [5.423, 3.004, 0.569], [4.59, 5.176, 1.659], [3.67, 9.185, 2.009], [9.322, 6.742, 6.134], [8.376, 8.384, 2.633], [6.48, 3.009, 6.844], [2.255, 0.088, 4.04], [1.463, 0.346, 6.947], [7.247, 5.284, 5.893]]}}, "structure_relaxed_by_dft": {"cubic_cell_side_angstrom": 9.668, "positions_angstrom": {"B": [[7.602, 7.414, 3.529], [6.848, 1.913, 7.744], [8.672, 3.016, 5.416], [1.163, 4.736, 0.796], [3.091, 7.01, 7.556], [7.791, 2.458, 3.206], [2.56, 5.177, 9.667], [3.219, 2.284, 5.674], [7.666, 5.137, 9.404], [2.936, 0.724, 6.668], [3.3, 0.454, 4.972], [4.336, 7.878, 2.261], [8.966, 2.334, 1.232], [5.37, 9.654, 4.634], [8.327, 0.122, 2.382], [0.793, 6.08, 3.688], [8.413, 0.924, 9.258], [5.099, 3.713, 1.748], [2.377, 9.31, 2.712], [6.788, 4.432, 7.011], [3.179, 0.969, 9.139], [2.844, 6.807, 9.242], [9.429, 4.952, 9.166], [2.237, 4.361, 4.728], [7.859, 6.503, 6.376], [8.656, 0.651, 4.77], [4.515, 6.929, 8.431], [0.095, 6.107, 0.711], [2.317, 5.601, 8.04], [0.314, 5.362, 2.219], [0.81, 4.951, 7.607], [4.17, 5.503, 0.247], [4.108, 5.688, 7.26], [5.896, 6.059, 1.451], [0.414, 3.676, 1.872], [9.525, 7.805, 5.242], [4.288, 0.242, 1.014], [0.159, 8.165, 2.805], [8.231, 5.554, 2.111], [9.492, 0.553, 6.582], [4.395, 3.52, 4.086], [5.211, 5.361, 8.571], [7.528, 4.903, 4.489], [5.743, 2.278, 5.831], [6.388, 0.512, 6.924], [3.83, 5.55, 2.943], [6.792, 2.515, 0.639], [0.499, 5.556, 6.085], [3.69, 4.444, 8.581], [7.946, 7.818, 8.318], [0.964, 0.642, 8.316], [0.044, 3.56, 8.282], [0.193, 3.403, 0.272], [6.173, 8.371, 0.606]], "H": [[4.493, 5.437, 6.163], [0.145, 7.251, 0.442], [6.205, 7.368, 7.236], [4.288, 0.716, 4.272], [3.029, 7.248, 3.834], [4.682, 0.289, 7.847], [5.191, 7.89, 8.51], [0.193, 0.314, 1.026], [5.122, 3.275, 9.365], [1.465, 1.689, 0.429], [1.532, 8.953, 6.955], [1.389, 8.467, 1.113], [5.945, 9.186, 7.375], [5.942, 0.592, 9.46], [0.596, 2.76, 2.666], [1.178, 2.761, 5.616], [9.139, 3.889, 6.034], [2.731, 7.839, 6.78], [6.944, 7.896, 4.388], [9.115, 7.676, 8.265], [2.321, 7.707, 0.148], [1.329, 0.036, 4.461], [5.728, 0.077, 3.49], [5.063, 8.545, 4.976], [3.651, 3.266, 8.396], [3.42, 9.325, 6.003], [5.544, 2.142, 3.036], [3.839, 1.389, 0.548], [8.894, 2.967, 7.704], [1.169, 3.636, 7.646], [8.129, 7.935, 0.623]], "N": [[2.114, 3.088, 5.41], [5.571, 7.477, 1.587], [6.679, 4.957, 8.393], [9.252, 0.53, 8.161], [7.43, 8.191, 9.597], [1.22, 5.327, 4.84], [7.206, 7.468, 7.161], [7.688, 5.953, 3.453], [7.862, 3.441, 4.262], [9.039, 1.688, 5.681], [7.222, 5.545, 1.086], [8.137, 1.029, 3.467], [0.524, 7.467, 3.999], [6.033, 0.876, 5.61], [9.112, 9.168, 5.507], [7.329, 1.848, 9.118], [3.77, 0.737, 7.906], [7.629, 2.655, 1.769], [4.501, 2.82, 5.325], [3.668, 6.935, 3.111], [1.222, 8.82, 2.054], [5.513, 9.628, 0.452], [8.947, 0.781, 1.071], [5.198, 3.094, 3.002], [3.396, 4.524, 3.855], [1.816, 1.058, 9.379], [5.445, 2.964, 0.607], [4.713, 5.157, 1.752], [3.694, 9.189, 2.042], [9.248, 6.683, 6.073], [8.394, 8.342, 2.598], [6.482, 2.996, 6.875], [2.261, 0.116, 4.056], [1.494, 0.32, 6.964], [7.197, 5.268, 5.883]]}}, "run_times": ["melt and quenches on learned NEPs in LAMMPS, and an anneal on PET-MAD-S 1.6, 6 runs (120 to 122 atoms): 6,236 to 7,207 s each on 4 vCPUs (AMD EPYC).", "r²SCAN+rVV10 relaxation in VASP, 4 runs (120 to 122 atoms): 466 to 952 s each on 16 vCPUs (AMD EPYC).", "r²SCAN response to a field in VASP, 3 runs (120 to 122 atoms): 412 to 586 s each on 16 vCPUs (AMD EPYC, Intel Xeon).", "r²SCAN+rVV10 force constants in VASP, 3 runs (120 to 122 atoms): 601 to 679 s each on 16 vCPUs (AMD EPYC).", "r²SCAN+rVV10 elastic constants in VASP, 4 runs (120 to 122 atoms): 535 to 1,211 s each on 16 vCPUs (AMD EPYC, Intel Xeon).", "HSE06 levels in VASP, 3 runs (120 to 122 atoms): 63 to 75 s each on 16 vCPUs (AMD EPYC).", "r²SCAN optical spectrum in VASP, 3 runs (120 to 122 atoms): 247 to 503 s each on 16 vCPUs (AMD EPYC, Intel Xeon)."]}